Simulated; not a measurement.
{"formula": "Ba6Si2O", "space_group": "P2_1/c", "property": "surface energy and band edges", "of": {"face": "(0 1 0)", "termination": "Ba, with Ba at 0.17 Å and Si at 1.03 Å beneath it as cut"}, "method": {"name": "r²SCAN on a slab, with HSE06 for the band edges that are marked so", "program": "dft", "known_error": "In our tests on ten faces, ionisation energies were on average 0.4 eV off in HSE06 and 0.8 in r²SCAN, and up to 1.1 and 1.7 too low (MgO), and seven faces' affinities 0.3 and 0.4 eV off on average, and up to 0.9 and 1.2; the surface energy is untested."}, "notes": ["The band edges given are the crystal's own.", "The surface stress is rough: in our test on one face of a metal, it went from 0.8 to 1.9 N/m with the mesh and the thickness.", "The cut breaks 7.2 Ba–Si (3.36 to 3.59 Å) and 2.4 Ba–O (2.88 Å) bonds per nm², for the two new faces together.", "The slab is bare and stoichiometric. A learned potential (PET-OMat) chose its cut and starting positions, from which r²SCAN relaxed it, with its middle held. A reconstruction may have been missed."], "caution": "Some of these results are doubtful; see the notes after them.", "values": {"surface_energy_J_per_m2": 0.34, "ionisation_energy_eV": 1.93, "electron_affinity_eV": 1.79, "ionisation_energy_hse06_eV": 1.96, "electron_affinity_hse06_eV": 1.64, "work_function_eV": 1.95, "gap_at_face_eV": 0.0, "tensile_surface_stress_averaged_over_directions_N_per_m": 0.6, "outer_atoms_move_out_from_slab_middle_A": {"Ba": -0.18}}, "structure": {"cell": {"a": 7.584, "b": 8.145, "c": 13.327, "beta": 124.56}, "sites": [["Ba", "4e", 0.1269, 0.1999, 0.4437], ["Ba", "4e", 0.2406, 0.6788, 0.4472], ["Ba", "4e", 0.3412, 0.0317, 0.2386], ["Si", "4e", 0.2249, 0.0735, 0.7498], ["O", "2a", 0, 0, 0]], "relaxed_in": "r²SCAN", "starting_structure": "a calculated one from the Alexandria database", "slab": {"atoms": 54, "thickness_A": 24.4, "surface_cell": {"a": 7.58, "b": 10.97, "gamma": 90.1}}}, "ground_state": {"method": "r²SCAN", "program": "dft", "energy_above_hull_meV_per_atom": null, "magnetic_order": "none"}, "notes_on_the_results": {"notes": ["Relaxing moves Si atoms by up to 1.0 Å, so the values are of a face that has rearranged, and may no longer end as it was cut.", "The face has states of its own at the Fermi level. Moments or a larger reconstruction could open a gap and lower the energy.", "HSE06 was run on a mesh that is coarse for a slab with no gap, so its band edges are less sure.", "The remaining notes are on the crystal's structure and ground state.", "In r²SCAN, a gap as narrow as this crystal's is often half the real one, or less."]}, "run_times": {"this_property": ["The learned potential PET-OMat, first guess at the structure, which DFT may not use (18 atoms): 11 s on 4 vCPUs (AMD EPYC).", "The learned potential PET-OMat, screening and relaxations of candidate slabs, 3 runs (at most 128 atoms): from 37 s (1 face) to 9.3 min (13 faces) on 16 vCPUs, summing to 12 min.", "r²SCAN relaxation in a fixed cell, 10 runs (cell with vacuum): from 28 s (18 atoms, 25 k-points, 6 steps) to 2.5 min (36 atoms, 25 k-points, 5 steps) on 16 vCPUs, summing to 15 min.", "r²SCAN single point, 17 runs: from 7 s (18 atoms, 4×4×4 k-mesh) to 3.2 min (72 atoms, 28 k-points, cell with vacuum) on 16 vCPUs, summing to 19 min.", "r²SCAN single point, 2 runs (cell with vacuum): 43 s (18 atoms, 9 k-points) and 58 s (36 atoms, 4 k-points) on 4 vCPUs (Intel Xeon).", "r²SCAN single point with band energies, 4 runs (cell with vacuum): from 3.2 min (36 atoms, 56 k-points, bands at 20 k-points) to 6.6 min (72 atoms, 28 k-points, bands at 17 k-points) on 16 vCPUs (Intel Xeon), summing to 17 min.", "r²SCAN single point with band energies, 2 runs (18 atoms, bands at 1 k-point): 35 s (24 k-points) and 41 s (36 k-points) on 4 vCPUs (Intel Xeon).", "HSE06 single point with band energies (18 atoms, 18 k-points, bands at 4 k-points): 27 s on 32 vCPUs (Intel Xeon).", "HSE06 single point with band energies, 2 runs (18 atoms, 18 k-points, bands at 7 k-points): 33 to 35 s each on 32 vCPUs (AMD EPYC).", "HSE06 single point, 4 runs (cell with vacuum): from 28 s (18 atoms, 9 k-points) to 3.0 min (36 atoms, 6 k-points) on 16 vCPUs, summing to 7.3 min.", "Together these used 20 vCPU-hours.", "These runs were for 4 cuts of its faces together."]}}